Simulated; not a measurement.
{"formula": "La3Pd3Ge8", "space_group": "C2/m", "property": "Bader charges", "method": {"name": "r²SCAN, with Bader's analysis of the density", "program": "our DFT code", "known_error": "In our tests on over 100 crystals, our DFT code's and VASP's mean charges of an element differed by 0.01 e in the median, and by about 0.3 e at most, in perchlorates, where our DFT code's match a calculation with all the electrons."}, "notes": ["Sites are numbered by element in the order of the structure's list, and are given only where an element's atoms differ by 0.05 e or more.", "A Bader charge is not an oxidation state: in a salt it's usually smaller, and in an alloy it also counts how the atoms share the space.", "Our own script averages the atoms' charges, and gives any maximum of the density on a bond between two like atoms of a non-metal or metalloid to those atoms.", "Electrons between the atoms, as in an electride, count as an atom's unless the density has a maximum there."], "structure": {"cell": {"a": 16.906, "b": 4.305, "c": 8.858, "beta": 114.15}, "sites": [["La", "2a", 0, 0, 0], ["La", "4i", 0.284, 0, 0.3153], ["Pd", "2c", 0, 0, 0.5], ["Pd", "4i", 0.3579, 0, 0.0083], ["Ge", "4i", 0.119, 0, 0.4077], ["Ge", "4i", 0.1873, 0, 0.9072], ["Ge", "4i", 0.3723, 0, 0.741], ["Ge", "4i", 0.4801, 0, 0.3023]], "relaxed_in": "r²SCAN", "starting_structure": "a calculated one from the Alexandria database"}, "values": {"mean_charges_e": {"La": 1.54, "Pd": -0.69, "Ge": -0.32}, "charges_of_unlike_sites_e": {"La1": 1.59, "La2": 1.51, "Pd1": -0.48, "Pd2": -0.79, "Ge1": -0.48, "Ge2": -0.27, "Ge3": -0.53, "Ge4": 0.01}, "mean_basin_volumes_Å3": {"La": 22.2, "Pd": 20.4, "Ge": 20.8}}, "ground_state": {"method": "r²SCAN", "program": "our DFT code", "energy_above_hull_meV_per_atom": 109, "magnetic_order": "none"}, "run_times": {"this_property": ["Our DFT code, r²SCAN single point with Bader charges (14 atoms, 384 k-points): 40 s on 16 vCPUs (Intel Xeon)."]}}